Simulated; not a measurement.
{"step": "HCOOH* → HCO* + OH*", "covered_by": "hfac*, 2 in the cell, or 1.3 a nm²", "abbreviations": {"hfac": "hexafluoroacetylacetonate, C5HO2F6"}, "face": "Rh(111)", "about": "Part of a network of reactions for the thermal atomic layer deposition of Rh on itself. The slab was cut from the crystal at rev-vdW-DF2's lattice (a = 3.811 Å), and is 6.6 Å thick, with its lowest 50% of atoms held. In rev-vdW-DF2's tests of this slab with Cl, CO and an adatom, a finer k-mesh than the energies' moved an energy of adsorption by up to 0.01 eV (0.6%), a wider cell (where the site was the same) by 0.04 eV (2.1%), and more held layers by 0.06 eV (3.0%), where the percentages are of those energies' mean size. The clean slab has no moment in rev-vdW-DF2, but r²SCAN+rVV10 has a magnetic state that is 3 meV an atom lower, which isn't used.", "method": "Plane-wave PAW DFT in our DFT code. rev-vdW-DF2 made the structures and vibrations, from starts that learned potentials proposed, and r²SCAN+rVV10, optB88-vdW and RPBE are single points on those structures. optB88-vdW is close kin to rev-vdW-DF2, so their agreement shows little. RPBE has no dispersion, so it binds large fragments too weakly, to the slab and to each other. A star marks what is adsorbed. Energies are electronic, with no zero-point energy unless they say so. PET-MAD ran with D3 dispersion. The slab is Rh100, with its lowest 50 atoms held, in a cell of 1.57 nm² by 25 Å, with a dipole correction. Its k-mesh is 2×2 shifted for structures and 3×3 for energies, which are extrapolated from a Gaussian smearing of 0.2 eV. Each energy had a search for lower electronic states. rev-vdW-DF2's also tested for a magnet, and the other methods have spin only where it found one. In a bond or a structure the slab's atoms are marked (s) and the layer's (l), and z is from the slab's highest atom under the layer alone. Atoms count as bonded within 1.22 times the sum of their covalent radii plus 0.1 Å, and hollows of different stacking aren't told apart. Wavenumbers are with the slab held still, so by the reduced mass the stretch of a bond to one of its atoms is too low, by up to about half where that atom is much the lighter. The layer is held still too, so the stretch of a heavy atom's bond to one of its light atoms can be several times too low. The layer's copies are spectators, and whatever the equation names is added to them. Every structure has that same count, which stay whole on the slab but are arranged anew, and its energy is taken against the layer alone, as its own search arranged it, which needn't be the lowest way. What is added can squeeze the spectators into the rest of a small cell, which can cost more than on a wide face at this coverage. Only a metal atom that is added, bare or in a complex, may bond to spectators, and not if one of its ligands is their like. Any other bond to one counts as another species, and so as another step. Whether such a layer would form, or last at a process's temperature, isn't tested here. Each reactant and product is at its lowest found, in a cell of its own with the whole layer.", "the_layer_alone_in_rev-vdW-DF2": {"copies_by_their_bonds": {"C to 1 Rh (×3); O to 1 Rh; O to 2 Rh": 2}}, "search": "The learned potential PET-MAD began 18 scans and 40 guesses with the bonds half made, tried tops in 64 further arrangements of the spectators, and refined the lowest. DFT tried 3 of its lowest paths, and a lower one may exist. Moves between sites, of the spectators too, are taken to be faster than the step.", "known_errors": ["Against 15 barriers of small molecules on Ru, Rh, Ir and NiAl, derived from measurements (three are those of functionals that match molecular beams, one of them RPBE), the mean absolute error was 0.41 eV (46% of the mean size) in rev-vdW-DF2, 0.50 (55%) in r²SCAN+rVV10, 0.35 (39%) in optB88-vdW and 0.16 (18%) in RPBE. On average rev-vdW-DF2 put the 7 from the gas 0.56 eV (77%) too low, the 5 splittings on the surface 0.29 eV (31%) too low and the 3 recombinations 0.28 eV (22%) too high. In rev-vdW-DF2, 29 differences between them of over 0.2 eV (0.87 on average) were 58% off, and 86% had the right sign. So rev-vdW-DF2 missed our pass mark (0.2 eV and 25%, with differences under 50% off and 85% right in sign). RPBE met it. Trends between faces are barely tested. No measured case had a halogen, a precursor or a large ligand, or was on Mo or a silicide.", "That check is of clean faces. Among spectators only two values were checked, water's binding among O on Ru and CO's barrier to burning among O on Rh (with 0.44 of a layer, against the measured 0.5), and the mean absolute error was 0.18 eV (20% of the mean size) in rev-vdW-DF2, 0.33 (37%) in r²SCAN+rVV10, 0.18 (21%) in optB88-vdW and 0.27 (30%) in RPBE. These are too few for a pass.", "A lower arrangement may exist. A fragment that is no step's reactant has seldom had such a start.", "Of 161 random states and tops on covered faces, a search twice as long from another seed found one lower by over 0.1 eV for 29 (18%), by 1.12 eV at most, and only a higher one for 25. It found one for 1 of the 2 that had none.", "In 14 random cases with no spin in the narrower cells, VASP's r²SCAN+rVV10 gave the saddles' heights over their two ends within 0.008 eV of this program's on average (1.0% of their mean size), and 0.04 eV at worst."], "outcome": "The top is a saddle that was converged on DFT's forces, with a negative curvature along its mode. DFT relaxations from its two sides gave the structures before and after it. Those could stop at 0.05 eV/Å, so either may be a shelf and no true minimum.", "top_above_the_reactants_eV": {"covered": {"rev-vdW-DF2": 0.57, "r²SCAN+rVV10": 0.54, "optB88-vdW": 0.58, "RPBE": 0.82, "range": "0.28 eV, 45% of their mean size (0.04 eV without RPBE)"}}, "top_above_the_free_molecule_eV": {"covered": {"rev-vdW-DF2": -0.31, "r²SCAN+rVV10": -0.58, "optB88-vdW": -0.39, "RPBE": 0.78, "range": "1.36 eV, 264% of their mean size (0.27 eV without RPBE)", "signs": "differ, but only by RPBE's"}, "clean": {"rev-vdW-DF2": -0.22, "r²SCAN+rVV10": -0.48, "optB88-vdW": -0.27, "RPBE": 0.71}}, "top_above_the_products_eV": {"covered": {"rev-vdW-DF2": 0.68, "r²SCAN+rVV10": 0.73, "optB88-vdW": 0.63, "RPBE": 0.56, "range": "0.17 eV, 26% of their mean size (0.10 eV without RPBE)"}}, "reaction_energy_eV": {"covered": {"rev-vdW-DF2": -0.11, "r²SCAN+rVV10": -0.19, "optB88-vdW": -0.05, "RPBE": 0.26, "range": "0.45 eV, 295% of their mean size (0.14 eV without RPBE)", "signs": "differ, but only by RPBE's"}}, "rise_of_the_top_from_the_clean_face_eV": {"rev-vdW-DF2": -0.09, "r²SCAN+rVV10": -0.1, "optB88-vdW": -0.11, "RPBE": 0.07, "range": "0.18 eV, of values near zero (0.02 eV without RPBE)", "signs": "differ, but only by RPBE's"}, "rates": {"about": "By transition-state theory, at kT/h over the highest in free energy of the top and the two sides, with no tunnelling, diffusion or count of equivalent paths. Where two fragments meet, a constant is per site, and is to be multiplied by both coverages. The adsorbate's atoms vibrate harmonically on a rigid slab, with imaginary modes and those under 50 cm⁻¹ raised to that, which understates the entropy of what is loosely bound. They leave out the layer's own vibrations and the entropy of its arrangements.", "°C": [200, 300, 400], "forward": {"rev-vdW-DF2_zero_point_change_to_the_top_eV": -0.08, "rev-vdW-DF2_prefactor_over_the_top_at_300_°C_per_s": "1.2e+12", "log10_rate_constant_per_s": {"rev-vdW-DF2": [6.7, 7.7, 8.4], "r²SCAN+rVV10": [7.1, 8.0, 8.6], "optB88-vdW": [6.7, 7.7, 8.4], "RPBE": [4.1, 5.6, 6.6], "range": [3.0, 2.4, 2.0], "range_without_RPBE": [0.4, 0.3, 0.2]}}, "backward": {"rev-vdW-DF2_zero_point_change_to_the_top_eV": 0.0, "rev-vdW-DF2_prefactor_over_the_top_at_300_°C_per_s": "6.6e+12", "log10_rate_constant_per_s": {"rev-vdW-DF2": [5.5, 6.8, 7.7], "r²SCAN+rVV10": [5.0, 6.4, 7.3], "optB88-vdW": [6.1, 7.3, 8.1], "RPBE": [6.8, 7.9, 8.6], "range": [1.8, 1.5, 1.3], "range_without_RPBE": [1.1, 0.9, 0.8]}}, "from_the_gas": {"about": "Of an ideal gas that is trapped at every collision, and then either leaves or takes this step, on 15 sites a nm². It assumes a free way to where the path begins, which may be a ready hole in the layer, so the real chance may be orders of magnitude lower.", "collisions_per_site_and_s_at_10_Pa": [12000.0, 11000.0, 10000.0], "log10_chance_per_collision_if_the_way_in_is_free": {"rev-vdW-DF2": [-1.4, -1.9, -2.2], "r²SCAN+rVV10": [0.0, -0.1, -0.4], "optB88-vdW": [-0.6, -1.2, -1.6], "RPBE": [-12.9, -11.4, -10.3], "range": [12.9, 11.3, 9.9], "range_without_RPBE": [1.4, 1.8, 1.8]}}}, "in_rev-vdW-DF2": {"apart": {"HCOOH*": "O to 1 Rh", "HCO*": "C to 2 Rh; O to 1 Rh", "OH*": "O to 2 Rh"}, "along_the_path": {"before": {"eV_against_the_top_on_the_structures_mesh": -0.27, "parting_C2–O4_Å": 1.48, "bonded": "O to 1 Rh (×2); C to 1 Rh"}, "top": {"eV_against_the_top_on_the_structures_mesh": 0.0, "parting_C2–O4_Å": 2.02, "bonded": "O to 1 Rh (×2); C to 1 Rh"}, "after": {"eV_against_the_top_on_the_structures_mesh": -0.47, "parting_C2–O4_Å": 3.51, "bonded": "O to 1 Rh; C to 1 Rh; O to 2 Rh"}}, "at_the_top": {"bonds_to_the_slab_Å": {"O1–Rh(s)": [2.12], "C2–Rh(s)": [2.0], "O4–Rh(s)": [2.02]}, "own_bonds_Å": {"O1–C2": 1.26, "C2–H3": 1.11, "O4–H5": 0.98}, "bader_charge_e": -0.48, "bader_charges_e": {"O1": -1.04, "C2": 0.79, "H3": 0.13, "O4": -0.91, "H5": 0.56}, "work_function_eV": {"the_layer_alone": 5.93, "with_it": 5.82}, "wavenumbers_cm-1": "266i 127 180 206 341 367 437 521 615 805 856 1112 1356 2918 3585", "to_the_nearest_spectators_Å": ["H5–F(l) 2.25", "O4–F(l) 2.68"], "structure_Å": "O1 0.00 0.00 1.84; C2 0.28 1.22 1.72; H3 0.63 1.82 2.59; O4 -1.57 2.04 1.80; H5 -2.08 1.33 2.23; Rh(s) -0.44 -0.48 -0.18; Rh(s) 0.84 1.86 -0.10; Rh(s) -1.85 1.91 -0.20; F(l) -3.92 0.06 2.56; F(l) -0.73 4.45 2.58"}}, "notes": ["Some of the clean face's values are from a cell of another width."], "doubts": ["The barrier to getting through the layer from the gas has no estimate here, and may be what limits this step."], "run_times": ["a search for a fragment's layers with the learned potential PET-MAD (184 atoms): 4,902 s on 16 vCPUs (AMD EPYC).", "anneals by molecular dynamics, and relaxations with a learned potential, and not DFT (128 atoms): 99 s on one shared H100.", "relaxations with a learned potential, and not DFT (128 atoms): 2 s on one shared H100.", "rev-vdW-DF2 relaxation of a slab in our DFT code, 4 runs (128 atoms): 282 to 428 s each on 16 vCPUs (AMD EPYC).", "rev-vdW-DF2 single point on a slab in our DFT code, with a search for lower electronic states, 4 runs (128 to 133 atoms): 104 to 3,609 s each on 16 vCPUs (AMD EPYC, Intel Xeon).", "a search for a fragment's poses with the learned potential PET-MAD (105 atoms): 525 s on 16 vCPUs (AMD EPYC).", "a search for a step's saddles with the learned potential PET-MAD, 2 runs (105 to 133 atoms): 1,330 to 1,616 s each on 16 vCPUs (AMD EPYC, Intel Xeon).", "a search for a fragment's poses among spectators with the learned potential PET-MAD (133 atoms): 604 s on 16 vCPUs (AMD EPYC).", "rev-vdW-DF2 search for a saddle and its ends in our DFT code, with the learned potential PET-MAD choosing the steps (133 atoms): 1,579 s on 16 vCPUs (AMD EPYC).", "r²SCAN+rVV10 single point on a slab in our DFT code, with a search for lower electronic states, 2 runs (128 to 133 atoms): 487 to 762 s each on 16 vCPUs (AMD EPYC, Intel Xeon).", "optB88-vdW single point on a slab in our DFT code, with a search for lower electronic states, 2 runs (128 to 133 atoms): 158 to 548 s each on 16 vCPUs (AMD EPYC, Intel Xeon).", "RPBE single point on a slab in our DFT code, with a search for lower electronic states, 2 runs (128 to 133 atoms): 91 to 112 s each on 16 vCPUs (AMD EPYC).", "rev-vdW-DF2 force constants of an adsorbate by finite differences in our DFT code (133 atoms): 3,490 s on 16 vCPUs (Intel Xeon)."]}